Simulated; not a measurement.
{"material": "amorphous C₅₇Si₂₇H₁₆ at 2.452 g/cm³", "family": "covalent amorphous films", "design": {"base": "C", "second": "Si", "second_percent": 27, "third": "H", "third_percent": 16, "fourth": null, "fourth_percent": 0, "packing": 94}, "nominal_atomic_percent": {"C": 57.0, "H": 16.0, "Si": 27.0}, "method": "One cell of this glass, which learned potentials quenched from the melt and DFT then relaxed. One cell's values scatter about the glass's. Springs hindered gas molecules from forming while it was hot, and where there is Si they also hinder any O from bonding to C or H. The density is an input. So fast a quench leaves far more dangling bonds than a real film has, and the composition may really crystallise or unmix. VASP then calculated the cells in r²SCAN+rVV10 at one k-point, without spin. A cell counts as relaxed if no force is over 0.15 eV/Å. A learned potential proposes how the ions follow a strain or a field, and directions in which it slides are pinned. That can leave one cell's modulus a fifth too high. The moduli are Voigt's averages, an upper bound. Neighbours are counted within 0.4 Å of the sum of their covalent radii but not across four-membered rings, and their means are over the atoms other than hydrogen. The mean bond length averages each kind of bond's median, and leaves out bonds to hydrogen. The formation energy is from the elements' crystals and molecules, whose runs had their own cutoff and k-meshes, with no correction. The electrons' responses are plain r²SCAN's. The spectrum is of independent electrons on a finer mesh, with the empty bands raised by HSE06's shift. The index is at 633 nm, from ε∞ in a finite field, with that spectrum's dispersion. A defect's absorption can pull a cell's index below √ε∞.", "check_against_measurements": {"summary": "Against measurements on deposited films, at their measured densities, this method's mean error, and its root-mean-square error in a change, were: Young's modulus 15% high and 31% (9 cases, and 4 with no value); index 31% high and 76% (10 cases, and 7 with no value); dielectric constant κ 4% low and 23% (13 cases, and 1 with no value). Over amorphous materials of all sorts, they were 1% high and 2% for 50 bond lengths, and 1% high and 13% for 53 coordination numbers. The index did no better than predicting no change. No formation energy or thermal conductivity was compared.", "properties": {"Young's modulus": {"bar": "missed, with an error in a change of 31%, against a bar of 22% and 143% for predicting no change", "least_change_taken_as_resolved": "37%"}, "dielectric constant κ": {"bar": "missed, with an error in a change of 23%, against a bar of 15% and 40% for predicting no change", "least_change_taken_as_resolved": "27%"}, "mean bond length": {"bar": "missed, with an error in a change of 2.7% among films, against a bar of 2% and 22% for predicting no change", "least_change_taken_as_resolved": "4%"}, "mean coordination number": {"bar": "missed, with an error in a change of 13% (15% among films), against a bar of 10% and 69% for predicting no change", "least_change_taken_as_resolved": "17%"}}, "failed": {"refractive index": "an error in a change of 76%, against a bar of 3.5% and 18% for predicting no change"}}, "atoms_in_the_cell": {"C": 65, "H": 18, "Si": 31}, "density_g_per_cm3": 2.452, "youngs_modulus_gpa": 205.144, "mean_coordination": 3.583, "mean_bond_length_angstrom": 1.779, "formation_energy_ev_per_atom": 0.308, "pressure_gpa": 3.259, "bulk_modulus_gpa": 132.017, "shear_modulus_gpa": 82.652, "failures": [], "structure_from_the_learned_potential": {"cubic_cell_side_angstrom": 10.418, "positions_angstrom": {"C": [[8.111, 1.347, 7.087], [2.382, 10.282, 2.268], [3.428, 4.617, 4.165], [6.542, 8.21, 0.805], [5.861, 0.986, 10.185], [4.962, 1.942, 0.35], [8.071, 0.625, 2.706], [2.593, 4.529, 9.672], [10.2, 9.242, 5.154], [8.0, 6.703, 9.282], [8.874, 2.931, 10.339], [6.008, 1.985, 3.972], [3.564, 6.639, 5.621], [5.534, 5.191, 9.012], [3.646, 9.465, 10.348], [3.754, 9.878, 2.386], [4.376, 9.423, 1.234], [3.787, 5.23, 5.44], [5.314, 8.294, 2.963], [9.724, 4.367, 7.581], [3.953, 2.5, 9.953], [6.683, 0.231, 0.642], [2.178, 4.793, 3.559], [2.385, 7.274, 1.223], [4.095, 3.17, 2.317], [10.166, 3.577, 0.455], [9.037, 9.544, 8.038], [6.648, 10.185, 8.144], [1.892, 4.098, 2.359], [5.115, 2.944, 4.538], [7.104, 1.565, 4.777], [2.189, 7.156, 5.478], [4.169, 9.375, 4.876], [7.155, 9.298, 0.221], [7.354, 5.862, 6.434], [10.103, 6.991, 7.194], [5.87, 0.841, 8.774], [4.97, 2.216, 1.743], [5.722, 2.252, 6.751], [8.243, 1.067, 4.029], [10.069, 2.926, 5.34], [5.916, 1.609, 2.588], [4.305, 4.387, 6.438], [4.36, 9.219, 3.529], [2.925, 3.334, 0.164], [2.858, 6.874, 8.48], [6.85, 0.714, 1.992], [0.253, 6.362, 10.059], [7.972, 0.136, 7.778], [5.658, 5.42, 0.116], [6.979, 1.761, 6.197], [0.025, 10.097, 8.342], [1.355, 9.398, 7.81], [0.431, 0.017, 5.395], [5.001, 3.206, 5.951], [0.418, 1.372, 2.753], [5.415, 8.508, 1.632], [9.717, 5.716, 4.532], [2.969, 3.577, 1.605], [4.236, 3.586, 3.662], [3.951, 2.357, 8.549], [1.81, 0.926, 2.852], [8.294, 5.858, 1.859], [3.552, 0.099, 5.583], [5.197, 1.84, 8.002]], "H": [[2.464, 1.559, 3.447], [3.658, 0.04, 9.889], [7.112, 3.407, 1.788], [2.133, 8.099, 4.927], [6.006, 7.674, 3.496], [3.525, 0.978, 4.936], [8.345, 2.344, 0.669], [5.683, 4.452, 0.61], [6.265, 5.019, 3.408], [6.802, 5.018, 6.013], [4.789, 5.941, 0.525], [3.348, 7.195, 1.73], [5.998, 4.224, 8.766], [4.249, 0.347, 6.393], [0.018, 0.704, 7.943], [2.076, 9.468, 8.629], [8.153, 3.648, 9.937], [9.087, 2.249, 9.513]], "Si": [[9.171, 8.434, 6.492], [10.048, 1.336, 4.467], [8.602, 6.865, 3.481], [5.809, 8.571, 7.798], [1.485, 7.549, 7.269], [4.006, 8.222, 9.003], [4.89, 7.941, 5.787], [1.23, 3.214, 9.697], [0.913, 7.039, 2.347], [7.202, 7.408, 5.374], [2.066, 9.135, 0.839], [0.926, 3.933, 6.426], [1.878, 0.237, 6.528], [3.827, 5.074, 8.277], [7.459, 4.431, 2.762], [0.361, 10.317, 10.24], [9.372, 3.994, 3.946], [10.218, 8.005, 0.417], [9.191, 5.658, 6.289], [7.163, 6.476, 0.511], [2.213, 2.34, 7.694], [2.064, 6.242, 10.091], [8.436, 8.534, 9.525], [6.657, 6.394, 8.08], [9.609, 5.976, 8.675], [10.013, 5.447, 1.121], [9.985, 8.688, 3.352], [9.7, 0.128, 1.928], [9.159, 2.771, 6.901], [0.286, 3.187, 2.187], [1.133, 5.744, 4.766]]}}, "structure_relaxed_by_dft": {"cubic_cell_side_angstrom": 10.418, "positions_angstrom": {"C": [[8.084, 1.316, 7.09], [2.385, 10.289, 2.255], [3.392, 4.59, 4.187], [6.587, 8.23, 0.816], [5.835, 0.972, 10.195], [4.934, 1.921, 0.363], [8.081, 0.617, 2.692], [2.587, 4.498, 9.658], [10.226, 9.269, 5.142], [8.006, 6.694, 9.279], [8.798, 2.981, 10.343], [6.007, 1.969, 3.965], [3.631, 6.626, 5.605], [5.536, 5.182, 9.004], [3.651, 9.431, 10.346], [3.757, 9.857, 2.394], [4.38, 9.4, 1.241], [3.801, 5.219, 5.437], [5.356, 8.306, 2.971], [9.737, 4.336, 7.573], [3.923, 2.467, 9.962], [6.685, 0.231, 0.642], [2.157, 4.782, 3.56], [2.418, 7.256, 1.252], [4.063, 3.146, 2.334], [10.123, 3.584, 0.429], [9.057, 9.529, 8.029], [6.66, 10.159, 8.166], [1.875, 4.128, 2.332], [5.122, 2.925, 4.535], [7.097, 1.522, 4.774], [2.228, 7.157, 5.455], [4.201, 9.364, 4.89], [7.208, 9.313, 0.231], [7.357, 5.861, 6.429], [10.132, 6.962, 7.208], [5.862, 0.823, 8.783], [4.942, 2.189, 1.756], [5.692, 2.193, 6.737], [8.247, 1.043, 4.019], [10.049, 2.919, 5.32], [5.908, 1.594, 2.587], [4.331, 4.367, 6.438], [4.382, 9.22, 3.541], [2.888, 3.286, 0.17], [2.854, 6.82, 8.466], [6.859, 0.718, 1.98], [0.259, 6.381, 10.091], [7.976, 0.105, 7.781], [5.614, 5.467, 0.103], [6.943, 1.684, 6.185], [0.031, 10.096, 8.334], [1.361, 9.367, 7.829], [0.504, 0.029, 5.371], [5.013, 3.188, 5.956], [0.429, 1.398, 2.712], [5.455, 8.527, 1.64], [9.727, 5.738, 4.528], [2.948, 3.569, 1.601], [4.205, 3.548, 3.683], [3.951, 2.346, 8.557], [1.82, 0.939, 2.846], [8.269, 5.875, 1.879], [3.582, 0.076, 5.607], [5.178, 1.795, 8.001]], "H": [[2.459, 1.546, 3.489], [3.653, 10.417, 9.859], [6.955, 3.485, 1.849], [2.14, 8.049, 4.824], [6.101, 7.749, 3.504], [3.559, 0.975, 4.98], [8.189, 2.576, 0.732], [5.541, 4.525, 0.652], [6.252, 5.113, 3.505], [6.814, 5.02, 5.98], [4.755, 6.062, 0.451], [3.371, 7.123, 1.775], [6.009, 4.207, 8.791], [4.259, 0.316, 6.443], [0.016, 0.69, 7.875], [2.07, 9.422, 8.663], [8.175, 3.697, 9.793], [8.968, 2.146, 9.65]], "Si": [[9.241, 8.417, 6.491], [10.074, 1.326, 4.419], [8.629, 6.91, 3.462], [5.788, 8.583, 7.841], [1.513, 7.53, 7.234], [3.996, 8.175, 9.013], [4.95, 7.91, 5.785], [1.206, 3.182, 9.708], [0.888, 7.072, 2.313], [7.247, 7.411, 5.353], [2.057, 9.116, 0.833], [0.903, 3.932, 6.419], [1.908, 0.218, 6.564], [3.832, 5.038, 8.255], [7.4, 4.485, 2.806], [0.439, 0.088, 10.183], [9.366, 4.016, 3.928], [10.249, 8.094, 0.4], [9.197, 5.657, 6.289], [7.154, 6.48, 0.512], [2.214, 2.344, 7.694], [2.067, 6.215, 10.105], [8.451, 8.533, 9.516], [6.657, 6.381, 8.079], [9.63, 5.976, 8.694], [10.006, 5.456, 1.152], [10.013, 8.739, 3.308], [9.707, 0.151, 1.872], [9.088, 2.771, 6.863], [0.275, 3.188, 2.146], [1.148, 5.717, 4.811]]}}, "run_times": ["melt and quenches on learned NEPs in LAMMPS, and an anneal on PET-MAD-S 1.6, 6 runs (111 to 114 atoms): 7,466 to 10,646 s each on 4 vCPUs (AMD EPYC).", "r²SCAN+rVV10 relaxation in VASP, 6 runs (111 to 114 atoms): 311 to 861 s each on 16 vCPUs (AMD EPYC, Intel Xeon).", "r²SCAN response to a field in VASP, with no result, 2 runs: 60 to 75 s each on 16 vCPUs (AMD EPYC, Intel Xeon).", "r²SCAN+rVV10 elastic constants in VASP, 6 runs (111 to 114 atoms): 592 to 1,262 s each on 16 vCPUs (AMD EPYC, Intel Xeon).", "HSE06 levels in VASP, 4 runs (111 to 114 atoms): 69 to 834 s each on 16 vCPUs (AMD EPYC, Intel Xeon).", "r²SCAN optical spectrum in VASP, 4 runs (111 to 114 atoms): 361 to 676 s each on 16 vCPUs (AMD EPYC, Intel Xeon).", "r²SCAN response to a field in VASP, 2 runs (111 to 112 atoms): 955 to 1,531 s each on 16 vCPUs (Intel Xeon).", "a step, with no result: 8,208 s on 16 vCPUs (AMD EPYC).", "r²SCAN+rVV10 force constants in VASP, 2 runs (111 to 112 atoms): 818 to 976 s each on 16 vCPUs (AMD EPYC)."]}